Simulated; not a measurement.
{"formula": "CdGeP2", "space_group": "I-42d", "property": "the electronic and static permittivities, Born charges and optical vibrations at Γ", "method": {"name": "the dielectric response, starting from the crystal as relaxed in PBE", "program": "our DFT code", "run_in": "PBE", "as_run": ["Our DFT code calculated the response to a field and the vibrations at Γ by perturbation theory in PBE, for the relaxed crystal."], "by_quantity": ["birefringence: PBE, of the electrons alone, at long wavelengths; in size", "refractive index: PBE, of the electrons alone, at long wavelengths"], "in_general": "Perturbation theory gives the electronic permittivity and, except in most magnets, the Born charges. Where it can't take the ground state's functional, another stands in. Harmonic vibrations give the ions' part. Against measurements, r²SCAN's electronic permittivity was typically 5% off (HSE06's 2%), at worst 31% high or 66% low, and the top frequency 3%. Across 120 crystals, r²SCAN's static permittivity was typically 4% off below 20, and 21% above. Our DFT code gives the electrons' response and force constants. A repeat uses VASP. Our own scripts take slopes where runs give only forces or Berry phases, impose symmetry and sum rules, find the modes, and apply Gonze and Lee's formulas.", "caveats": ["In our tests r²SCAN's ε∞ was 7% above measurement in GaAs, but 29% in Cu₂O, whose band edge has d states."]}, "notes": ["Our DFT code calculated the response to a field and the vibrations at Γ by perturbation theory in PBE, for the relaxed crystal."], "caution": "Some of these results are doubtful; see the notes after them.", "structure": {"cell": {"a": 5.802, "c": 10.975}, "sites": [["Cd", "4a", 0, 0, 0], ["Ge", "4b", 0, 0, 0.5], ["P", "8d", 0.2816, 0.25, 0.125]], "relaxed_in": "PBE", "starting_structure": "a measured one from the Crystallography Open Database"}, "values": {"electronic_permittivity": 12.99, "static_permittivity": 15.6, "refractive_index": 3.604, "birefringence": 0.072, "lowest_optical_vibration_at_Γ_in_cm⁻¹": 61, "highest_vibration_at_Γ_without_the_longitudinal_shift_in_cm⁻¹": 362, "highest_vibration_at_Γ_with_the_longitudinal_shift_in_cm⁻¹": 370}, "notes_on_the_results": {"notes": ["Electronic permittivity ε∞, with the ions held: 12.82 in the plane of a and b and 13.34 along c, with a mean of 12.99. Well below the gap and above the vibrations, the mean gives a refractive index of 3.604, and the birefringence is 0.072, with the higher index for a field along c. In PBE, whose gaps are usually too narrow, the least direct gap is only 0.63 eV, so the index and the figures that follow from it may be too large. In our tests r²SCAN's ε∞ was 7% above measurement in GaAs, but 29% in Cu₂O, whose band edge has d states.", "Born charges in e, as means over directions: Cd +2.06 (principal values +1.77, +2.20 and +2.20), Ge +2.29, P −2.17 (principal values −2.37, −2.14 and −2.00).", "Static permittivity, with the ions free and the cell held: 15.5 in the plane of a and b and 15.7 along c, with a mean of 15.6. Of the 2.60 that the ions add to the mean, 0.69 comes from the vibration at 328 cm⁻¹ (kinetic energy 70% P and 28% Ge), 0.59 from that at 276 cm⁻¹ (82% P) and 0.38 from that at 349 cm⁻¹ (77% P and 23% Ge). The lowest vibration that adds 0.1 or more is at 113 cm⁻¹ (53% Ge, 31% Cd and 16% P), and adds 0.17. The polar vibrations' mean frequency, weighted by what each adds and taken over inverse squares, is 242 cm⁻¹. That leaves out those under 113 cm⁻¹, which together add only 0.05.", "Optical vibrations at Γ, without the longitudinal shift, in cm⁻¹: 61* (×2), 81, 84*, 113* (×2), 170* (×2), 211, 272* (×2), 276*, 283, 296, 326, 328* (×2), 345, 349* (×2), 362*. Those marked * are infrared-active. The lowest one's kinetic energy is 79% Cd and 14% P, and the highest one's 81% P and 19% Ge. With the field that a long polar wave brings, the highest frequency in any direction is 370 cm⁻¹."], "on_the_method": {"caveats": ["In PBE, whose gaps are usually too narrow, the least direct gap is only 0.63 eV, so the index and the figures that follow from it may be too large."]}}, "run_times": {"this_calculation": ["Our DFT code, PBE DFPT Γ-point phonons, permittivity and Born charges with their ground state (8 atoms, 200 k-points, 5,280-point non-uniform k-mesh for the field's response in a reduced basis): 21 min on 32 vCPUs (Intel Xeon)."]}}